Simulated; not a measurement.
{"formula": "AgCrTiS4", "space_group": "I2_12_12_1", "property": "lattice thermal conductivity", "of": {"temperature_K": 300}, "method": {"name": "the phonons' Boltzmann equation with three-phonon, four-phonon and isotope scattering but none by spins, and wave-like tunnelling between branches, on forces from r²SCAN", "program": "The DFT code, phono3py 4.13 and FourPhonon 1.3, with our own scripts for the force constants", "known_error": "In our test of r²SCAN near 300 K on 44 crystals that are bonded in three dimensions, it lay typically 13% above single crystals' measured values and 50% above polycrystals', and one in ten was off by a factor of 2. None of those was a metal or a magnet, or held hydrogen."}, "notes": ["The crystal is taken as perfectly ordered, and any mixing of its elements on one kind of site, as in a solid solution, would usually lower the conductivity, and greatly if their masses differ widely.", "The conductivity is a mean over directions, for the perfect lattice as it is at 0 K, whether or not that survives to this temperature.", "The force constants were fitted to the forces in 50 randomly displaced supercells, without the long-range forces of Born charges, for which the crystal's gap in r²SCAN is too narrow.", "The forces are those of the antiferromagnetic state that was calculated, at 0 K. Heat that the spins carry is left out, and so is their scattering of phonons. That scattering would lower the lattice's part, above all where the spins are disordered. In our test at 300 K, MnF₂, MnO and MnTe, and NiO and Fe₂O₃ with a U, came out at 0.7 to 1.4 times their measured conductivities, but Cr₂O₃ at 3.4 times.", "The strongest bonds set the cubic forces' share, which says little of a loosely held atom.", "The carriers' medians are weighted by the heat that each mode carries, and that of the free path needn't be the product of the other two. These medians follow whichever modes still carry the heat, so more scattering can raise them.", "Branches are counted from the lowest at each wavevector.", "The phonons' mesh has 630 wavevectors, and a listed mode's share of the heat is that of all its equivalent wavevectors together. The modes nearest Γ also stand for the longer waves that the mesh misses, so their shares, and those of the lowest frequencies, depend on the mesh.", "Tunnelling between branches is in the conductivity, and is left out of the shares of the heat and of the medians.", "An element's sites are numbered in the order in which the structure lists them.", "The heat capacity and the diffusivity too are the vibrations' alone.", "Wavevectors q are in the reciprocal axes of the conventional cell.", "The remaining notes are on the crystal's structure and ground state.", "r²SCAN can choose the wrong magnetic order, or give one to a crystal that really has none."], "caution": "The crystal's structure or ground state is in some doubt; see the notes after the results.", "structure": {"cell": {"a": 7.219, "b": 7.323, "c": 10.188}, "sites": [["Ag", "4c", 0, 0.25, 0.1273], ["Cr", "4a", 0.4984, 0, 0.25], ["Ti", "4b", 0.25, 0.766, 0], ["S", "8d", 0.003, 0.4764, 0.5114], ["S", "8d", 0.2201, 0.2516, 0.7376]], "relaxed_in": "r²SCAN", "starting_structure": "a calculated one from the Materials Project"}, "values": {"conductivity_W_per_m_K": 2.3, "conductivity_by_axis_W_per_m_K": {"a": 2.5, "b": 2.4, "c": 2.0}, "isotopically_pure_conductivity_W_per_m_K": 2.3, "conductivity_in_100_nm_grains_W_per_m_K": 1.7, "conductivity_by_axis_within_one_100_nm_grain_W_per_m_K": {"a": 2.0, "b": 1.8, "c": 1.3}, "frequency_below_which_heat_is_carried_in_100_nm_grains_cm-1": {"50%": 50, "90%": 173}, "percent_of_heat_by_the_lowest_three_branches_in_100_nm_grains": 60, "lattice_thermal_diffusivity_mm2_per_s": 1.2, "isochoric_heat_capacity_MJ_per_m3_K": 1.94, "heat_carriers": {"median_free_path_nm": 24, "median_speed_km_per_s": 2.2, "median_lifetime_ps": 10, "percent_of_heat_capacity_that_carries_half_the_heat": 0.79}, "frequency_below_which_heat_is_carried_cm-1": {"50%": 42, "90%": 144}, "percent_of_heat_by_frequency_cm-1": {"0 to 25": 23, "25 to 50": 40, "50 to 75": 10, "75 to 100": 5, "100 to 125": 8, "125 to 150": 5, "150 to 175": 2, "175 to 200": 1, "200 to 225": 3, "over 225": 3}, "percent_of_heat_by_branch": {"1": 23, "2": 31, "3": 16, "4": 3, "5": 1, "6": 0, "7 to 42": 26}, "modes_that_carry_the_most_heat": [{"branch": 3, "at": "q = (0, 0, 1/5)", "equivalent_wavevectors": 2, "frequency_cm-1": 33, "speed_km_per_s": 4.9, "lifetime_ps": 34, "percent_of_heat": 4.2}, {"branch": 3, "at": "q = (0, 1/7, 0)", "equivalent_wavevectors": 2, "frequency_cm-1": 35, "speed_km_per_s": 5.1, "lifetime_ps": 28, "percent_of_heat": 3.6}, {"branch": 2, "at": "q = (0, 0, 1/5)", "equivalent_wavevectors": 2, "frequency_cm-1": 20, "speed_km_per_s": 2.5, "lifetime_ps": 82, "percent_of_heat": 2.7}, {"branch": 2, "at": "q = (1/9, 0, 0)", "equivalent_wavevectors": 2, "frequency_cm-1": 14, "speed_km_per_s": 2.6, "lifetime_ps": 110, "percent_of_heat": 2.6}, {"branch": 2, "at": "q = (0, 1/7, 0)", "equivalent_wavevectors": 2, "frequency_cm-1": 18, "speed_km_per_s": 2.6, "lifetime_ps": 72, "percent_of_heat": 2.4}, {"branch": 1, "at": "q = (1/9, 0, 0)", "equivalent_wavevectors": 2, "frequency_cm-1": 10, "speed_km_per_s": 2.2, "lifetime_ps": 110, "percent_of_heat": 1.9}, {"branch": 2, "at": "q = (1/9, 1/7, 0)", "equivalent_wavevectors": 4, "frequency_cm-1": 23, "speed_km_per_s": 2.5, "lifetime_ps": 37, "percent_of_heat": 1.8}, {"branch": 3, "at": "q = (1/9, 1/7, 0)", "equivalent_wavevectors": 4, "frequency_cm-1": 42, "speed_km_per_s": 4.7, "lifetime_ps": 10, "percent_of_heat": 1.8}], "heat_capacity_weighted_anharmonic_linewidth_percent_of_frequency": 3.8, "cubic_forces_at_classical_thermal_displacements_percent_of_harmonic": 19, "four_phonon_percent_of_heat_carrying_phonons_scattering": 12, "tunnelling_percent_of_conductivity": 14}, "ground_state": {"method": "r²SCAN", "program": "dft", "energy_above_hull_meV_per_atom": 4, "magnetic_order": "antiferromagnetic"}, "notes_on_the_results": {"notes": ["The conductivity would be 13% higher without four-phonon scattering, and 1% lower in the relaxation-time approximation.", "Our own correction for the longest sound waves, which phono3py's mesh samples poorly, gives 13% of the conductivity.", "The grains' walls are taken to scatter every phonon. The conductivity in grains includes 0.31 W/(m K) of tunnelling, which was calculated again with the walls' scattering added to the modes' widths. The values by axis within one grain include tunnelling.", "Tunnelling isn't calculated again for the mean values without four-phonon scattering and with one isotope of each element, but is held at 0.31 W/(m K).", "By the fitted force constants, the lowest optical mode at Γ is 53 cm⁻¹, moving the atoms mostly along a, with 55% of its kinetic energy on Ti, 34% on Ag and 11% on S; and the lowest mode of the waves that double the cell, at q = (0, 1/2, 1/2), is 41 cm⁻¹, moving the atoms mostly along a, with 41% of its kinetic energy on Ti, 32% on S (23% on S1) and 22% on Ag. A mode can be low because its atoms are heavy, so these shares needn't show which atom is held most loosely. But a separate calculation by frozen waves gave 37 cm⁻¹ for the lowest optical mode at Γ. So at least one of the two calculations is off there, and the conductivity may be too.", "A separate calculation of its harmonic spectrum, by frozen waves, found no imaginary mode at its own wavevectors.", "The remaining notes are on the crystal's structure and ground state.", "The crystal's relaxation began in space group C2 with 14 atoms in the primitive cell, and ended within 0.03 Å of the higher symmetry of space group I2_12_12_1.", "Calculated moments can open a gap as narrow as this crystal's in one that is really a metal, as r²SCAN's do in TaSe₂, though a real gap may also be wider."]}, "run_times": {"this_property": ["Drawing of randomly displaced supercells: 3 s on 4 vCPUs (Intel Xeon).", "r²SCAN single point, 54 runs (spin-polarised): from 85 s (84 atoms, 16 k-points) to 12 min (140 atoms, 16 k-points) on 16 vCPUs, summing to 4.9 h.", "phono3py and FourPhonon, phonon Boltzmann transport with three-phonon scattering and randomly sampled four-phonon processes, after a fit of force constants to given forces (14 atoms, 630 three-phonon q-points): 4.2 min on 16 vCPUs (AMD EPYC).", "Together these used 79 vCPU-hours."]}}